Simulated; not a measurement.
{"formula": "Nb6FeAl", "space_group": "Pm-3", "property": "Bader charges", "method": {"name": "r²SCAN, with Bader's analysis of the density", "program": "our DFT code", "known_error": "In our tests on over 100 crystals, our DFT code's and VASP's mean charges of an element differed by 0.01 e in the median, and by about 0.3 e at most, in perchlorates, where our DFT code's match a calculation with all the electrons."}, "notes": ["A Bader charge is not an oxidation state: in a salt it's usually smaller, and in an alloy it also counts how the atoms share the space.", "Our own script averages the atoms' charges, and gives any maximum of the density on a bond between two like atoms of a non-metal or metalloid to those atoms.", "Electrons between the atoms, as in an electride, count as an atom's unless the density has a maximum there.", "The remaining notes are on the crystal's structure and ground state.", "r²SCAN puts the magnetic metals Cr, Fe and Co too low in energy beside many of their compounds, so one that has been made can seem unstable, most of all where that element is among its competing phases.", "r²SCAN can give a metal moments that are too large, or that the real one lacks, and can choose the wrong order."], "structure": {"cell": {"a": 5.14}, "sites": [["Nb", "6f", 0.2437, 0, 0.5], ["Fe", "1a", 0, 0, 0], ["Al", "1b", 0.5, 0.5, 0.5]], "relaxed_in": "r²SCAN", "starting_structure": "a calculated one from the Alexandria database"}, "values": {"mean_charges_e": {"Nb": 0.2, "Fe": -0.88, "Al": -0.31}, "mean_basin_volumes_Å3": {"Nb": 17.3, "Fe": 16.5, "Al": 15.6}}, "ground_state": {"method": "r²SCAN", "program": "our DFT code", "energy_above_hull_meV_per_atom": 27, "magnetic_order": "antiferromagnetic"}, "run_times": {"this_property": ["Our DFT code, r²SCAN single point with Bader charges (16 atoms, 7×7×7 k-mesh, spin-polarised): 20 s on 16 vCPUs (AMD EPYC)."]}}